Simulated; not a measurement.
{"formula": "MnTiO3", "space_group": "R3c", "property": "effective masses", "method": {"name": "r²SCAN+U without spin–orbit coupling or phonons, as the bare bands' conductivity masses, averaged over each edge's carriers at 300 K", "program": "The DFT code and BoltzTraP2 26.3.1"}, "notes": ["A carrier's mass is the harmonic mean over directions.", "The distance to the next band is the least at one k-point, among the states within 0.1 eV of the edge.", "The moments are held in their order, which a real crystal may have lost at 300 K. Another order, even of nearly the same energy, can halve or double a heavy mass.", "These masses can depend strongly on the U, and with the same U two codes differed by a quarter in one of our tests. Real carriers in such a crystal may hop as small polarons, which are left out.", "Coordinates of k are in the reciprocal axes of the conventional cell.", "The remaining notes are on the crystal's structure and ground state.", "The measured crystal that matches it was made under high pressure, and may be only metastable at normal pressure.", "A real form can lie above another if it is made at high pressure or temperature. DFT can also misrank two forms, as r²SCAN puts rutile above anatase, and hcp Co above bcc.", "In our tests on oxides of divalent Mn or Ni, the gap in r²SCAN with a U was mostly too narrow, by up to 1.8 eV.", "r²SCAN+U can choose the wrong magnetic order, or give one to a crystal that really has none."], "caution": "Some of these results are doubtful; see the notes after them.", "structure": {"cell": {"a": 5.203, "c": 13.777}, "sites": [["Mn", "6a", 0, 0, 0], ["Ti", "6a", 0, 0, 0.2219], ["O", "18b", 0.0568, 0.342, 0.2851]], "relaxed_in": "r²SCAN+U (U = 1.7 eV on Mn and 1.4 eV on Ti)", "starting_structure": "a measured one from the Crystallography Open Database"}, "values": {"electron_mass_mₑ": 3.4, "electron_masses_by_direction_mₑ": {"in the ab plane": 4.0, "along c": 2.7}, "electron_density_of_states_mass_mₑ": 16, "effective_density_of_conduction_states_at_300_K_per_cm3": 1.6e+21, "conduction_bottom_at": "near k = (0.17, 0.06, 0.21)", "distance_to_the_next_conduction_band_of_its_spin_eV": 0.0, "hole_mass_mₑ": 6.4, "hole_masses_by_direction_mₑ": {"in the ab plane": 8.8, "along c": 4.1}, "hole_density_of_states_mass_mₑ": 20, "effective_density_of_valence_states_at_300_K_per_cm3": 2.2e+21, "valence_top_at": "near k = (0.35, 0.1, 0.25)", "distance_to_the_next_valence_band_of_its_spin_eV": 0.0}, "ground_state": {"method": "r²SCAN+U", "program": "dft", "energy_above_hull_meV_per_atom": 37, "magnetic_order": "antiferromagnetic"}, "notes_on_the_results": {"notes": ["The valence band comes within 0.02 eV of its top at a point near k = (0.36, 0.1, 0.26) too.", "HSE06 puts the conduction bottom near k = (0.25, 0.38, 1), so the electrons' masses may differ from these.", "The remaining notes are on the crystal's structure and ground state.", "The crystal lies 37 meV per atom above another structure of this formula, a measured one (COD 9007384) in space group R-3."], "on_the_method": {"known_error": "We have no test on magnets or on bands as narrow as its electrons' and holes', whose masses depend strongly on the functional and the U, and whose real carriers often hop as small polarons."}}, "run_times": {"this_property": ["r²SCAN+U single point with band energies, 5 runs (10 atoms, 7×7×7 k-mesh, spin-polarised): from 10 s (bands at 78 k-points) to 22 s (bands at 295 k-points) on 16 vCPUs (AMD EPYC), summing to 87 s.", "r²SCAN+U single point with band energies (10 atoms, 7×7×7 k-mesh, bands at 2 k-points, spin-polarised): 18 s on 4 vCPUs (AMD EPYC).", "BoltzTraP2, band interpolation and Boltzmann transport (10 atoms, 10 bands, 600 irreducible k-points): 13 s on 4 vCPUs (AMD EPYC).", "Together these used 25 vCPU-minutes."]}}